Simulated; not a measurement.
{"formula": "NiRhPdPt", "space_group": "I-4m2", "property": "relaxed structure and formation energy", "method": {"name": "r²SCAN", "program": "dft", "known_error": "On magnetic metals in our tests, it missed measured formation enthalpies by 0.08 eV per atom and volumes by 2% on average. Its competing phases and elements may have used any of our builds. Put on one zero, their energies agreed within 0.13 meV per atom in nine of ten, but about one magnetic run in fifty ended in another state."}, "notes": ["A learned potential took the relaxation's first steps, and DFT finished it. No distortion of lower symmetry was looked for, except any that an order of spins or orbitals brings, so the crystal may be unstable against one.", "The values with spin–orbit coupling rest on a further run, with no atom moved and the spins started along c. All the others leave it out.", "The hull is built from a list of measured and predicted phases of these elements, in the same method. Most of those were relaxed by a learned potential and then loosely by DFT, which in a few left the potential's cell as it was.", "In our tests the cohesive energies of 22 transition metals missed by 0.4 eV per atom on average, and a compound carries its elements' errors in proportion.", "The states at the Fermi level are averaged over about 0.1 eV.", "Our list of phases has no other structure of this formula, so none was compared.", "The magnetic orders were compared without spin–orbit coupling, which is strong on Rh, and can change which is lowest.", "r²SCAN can give a metal moments that are too large, or that the real one lacks, and can choose the wrong order."], "values": {"formation_energy_eV_per_atom": -0.007, "energy_above_hull_meV_per_atom": 62, "cohesive_energy_eV_per_atom": 4.98, "band_gap_eV": 0.0, "states_at_fermi_level_per_eV_per_atom": 0.93, "unenhanced_sommerfeld_coefficient_mJ_per_K2_per_mol_of_atoms": 2.19, "density_g_per_cm3": 13.87, "volume_Å3_per_atom": 13.86, "magnetic_order": "ferromagnetic", "kind_of_order_is_decided_in_this_method": true, "net_moment_μB_per_formula_unit": 2.85, "formation_energy_with_spin_orbit_eV_per_atom": -0.007, "band_gap_with_spin_orbit_eV": 0.0, "states_at_fermi_level_with_spin_orbit_per_eV_per_atom": 1.04, "dimensions_of_bonding": 3, "is_polar": false, "nearest_neighbours_Å": {"Ni–Rh": 2.69, "Pd–Pt": 2.69}, "neighbours": {"Ni": "4 Rh at 2.69 Å, 4 Pd at 2.70 Å and 4 Pt at 2.70 Å [cuboctahedron]", "Rh": "4 Ni at 2.69 Å, 4 Pd at 2.70 Å and 4 Pt at 2.70 Å [cuboctahedron]", "Pd": "4 Pt at 2.69 Å, 4 Ni at 2.70 Å and 4 Rh at 2.70 Å [cuboctahedron]", "Pt": "4 Pd at 2.69 Å, 4 Ni at 2.70 Å and 4 Rh at 2.70 Å [cuboctahedron]"}, "shortest_distances_of_other_pairs_Å": {"Ni–Ni": 3.81, "Rh–Rh": 3.81, "Pd–Pd": 3.81, "Pt–Pt": 3.81}, "lowest_mixture_of_other_formulas": [{"formula": "NiPd2Pt", "space_group": "P4mm", "share_of_atoms": 0.5, "formation_energy_eV_per_atom": -0.073, "structure_is_by_analogy": true}, {"formula": "NiPt", "space_group": "P4/mmm", "share_of_atoms": 0.25, "formation_energy_eV_per_atom": -0.132, "structure_is_from": "the Materials Project"}, {"formula": "Rh", "share_of_atoms": 0.25}], "energy_above_that_mixture_meV_per_atom": 62}, "structure": {"cell": {"a": 3.807, "c": 7.65}, "sites": [["Ni", "2a", 0, 0, 0], ["Rh", "2b", 0, 0, 0.5], ["Pd", "2c", 0, 0.5, 0.25], ["Pt", "2d", 0, 0.5, 0.75]], "relaxed_in": "r²SCAN", "before_relaxation": {"source": "a calculated one from the Alexandria database", "space_group": "I-4m2", "cell": {"a": 3.848, "c": 7.68}, "sites": [["Ni", "2a", 0, 0, 0], ["Rh", "2b", 0, 0, 0.5], ["Pd", "2c", 0, 0.5, 0.25], ["Pt", "2d", 0, 0.5, 0.75]]}}, "notes_on_the_results": {"notes": ["The formation energy is relative to ferromagnetic fcc Ni, fcc Rh, fcc Pd (ferromagnetic in r²SCAN, unlike the real metal; the moments lower that metal by about 10 meV per Pd atom) and fcc Pt."]}, "run_times": {"relaxation_and_ground_state": ["The learned potential PET-OMat, first guess at the structure, which DFT may not use (4 atoms): 9 s on 4 vCPUs (AMD EPYC).", "r²SCAN single point, 18 runs: from 6 s (4 atoms, 147 k-points, spin-polarised) to 40 s (8 atoms, 810 k-points, spin-polarised) on 4 vCPUs (AMD EPYC), summing to 4.9 min.", "r²SCAN single point, 12 runs (8 atoms, spin-polarised, light settings): from 10 s to 16 s (both of those: 500 k-points) on 16 vCPUs (AMD EPYC), summing to 2.7 min.", "r²SCAN relaxation (4 atoms, 800 k-points, spin-polarised, 6 steps): 19 s on 4 vCPUs (AMD EPYC).", "r²SCAN relaxation, 3 runs (spin-polarised, 5 steps): from 12 s (8 atoms, 384 k-points) to 24 s (4 atoms, 3,888 k-points) on 16 vCPUs (AMD EPYC), summing to 53 s.", "r²SCAN single point with band energies (4 atoms, 3,888 k-points, bands at 301 k-points, spin-polarised): 20 s on 16 vCPUs (AMD EPYC).", "r²SCAN single point with density of states (4 atoms, 15×15×15 k-mesh, spin-polarised): 17 s on 16 vCPUs (AMD EPYC).", "r²SCAN+SOC single point with density of states (4 atoms, 15×15×15 k-mesh): 47 s on 16 vCPUs (AMD EPYC).", "Together these used 1.7 vCPU-hours."]}}